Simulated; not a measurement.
{"formula": "Tl2AgCuI4", "space_group": "I-42m", "property": "effective masses", "method": {"name": "r²SCAN+rVV10 without spin–orbit coupling or phonons, as the bare bands' conductivity masses, averaged over each edge's carriers at 300 K", "program": "The DFT code and BoltzTraP2 26.3.1"}, "notes": ["A carrier's mass is the harmonic mean over directions.", "The distance to the next band is the least at one k-point, among the states within 0.1 eV of the edge.", "Spin–orbit coupling on its heavy atoms can change the masses markedly.", "Coordinates of k are in the reciprocal axes of the conventional cell.", "The remaining notes are on the crystal's structure and ground state.", "r²SCAN binds monovalent Cu in halides too weakly against divalent Cu and the metal, by 0.3 to 0.5 eV for each Cu atom in our tests against measurement. So it makes the real CuCl, CuBr and CuI unstable, and halides with less Cu too stable.", "r²SCAN+rVV10 puts Cu's and Ag's filled d levels too high, so such a compound's gap is typically 1 to 2 eV too narrow, and can close.", "With spin–orbit coupling a gap in r²SCAN+rVV10 is usually too narrow, so it needn't be nearer the real one than the gap without."], "caution": "Some of these results are doubtful; see the notes after them.", "values": {"electron_mass_mₑ": 0.47, "electron_masses_by_direction_mₑ": {"in the ab plane": 0.64, "along c": 0.31}, "electron_density_of_states_mass_mₑ": 0.49, "effective_density_of_conduction_states_at_300_K_per_cm3": 8.6e+18, "conduction_bottom_at": "zone-boundary point k = (1, 0, 0)", "distance_to_the_next_conduction_band_eV": 1.45, "hole_mass_mₑ": 4.2, "hole_masses_by_direction_mₑ": {"in the ab plane": 6.9, "along c": 2.4}, "hole_density_of_states_mass_mₑ": 8.2, "effective_density_of_valence_states_at_300_K_per_cm3": 5.9e+20, "valence_top_at": "zone-boundary point k = (0.5, 0.5, 0)", "distance_to_the_next_valence_band_eV": 0.08}, "structure": {"cell": {"a": 8.273, "c": 7.448}, "sites": [["Tl", "4c", 0, 0.5, 0], ["Ag", "2a", 0, 0, 0], ["Cu", "2b", 0, 0, 0.5], ["I", "8i", 0.1731, 0.1731, 0.2713]], "relaxed_in": "r²SCAN+rVV10", "starting_structure": "a calculated one from the Alexandria database"}, "ground_state": {"method": "r²SCAN+rVV10", "program": "dft", "energy_above_hull_meV_per_atom": 21, "magnetic_order": "none"}, "notes_on_the_results": {"notes": ["HSE06 puts the valence top at zone-boundary point k = (1, 0, 0), so the holes' masses may differ from these."], "on_the_method": {"known_error": "We have no test on bands as narrow as its holes', whose masses depend strongly on the functional, and whose real carriers often hop as small polarons."}}, "run_times": {"this_property": ["r²SCAN+rVV10 single point with band energies, 3 runs (8 atoms, 32 k-points): from 8 s (bands at 1 k-point) to 17 s (bands at 30 k-points) on 4 vCPUs (Intel Xeon), summing to 39 s.", "r²SCAN+rVV10 single point with band energies, 4 runs (8 atoms, 32 k-points): from 17 s (bands at 85 k-points) to 59 s (bands at 320 k-points) on 16 vCPUs (Intel Xeon), summing to 2.4 min.", "BoltzTraP2, band interpolation and Boltzmann transport (8 atoms, 5 bands, 263 irreducible k-points): 11 s on 4 vCPUs (AMD EPYC).", "Together these used 42 vCPU-minutes."]}}